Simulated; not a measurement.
{"formula": "K3HS2O8", "space_group": "C2/c", "property": "relaxed structure and formation energy", "method": {"name": "r²SCAN", "program": "dft", "known_error": "On oxides and halides in our tests, it missed measured formation enthalpies by 0.07 eV per atom and volumes by 1% on average. Its competing phases and elements may have used one too. Put on one zero, their energies agreed within 0.13 meV per atom in nine of ten, but about one magnetic run in fifty ended in another state."}, "notes": ["A learned potential took the relaxation's first steps, and DFT finished it. No distortion of lower symmetry was looked for, except any that an order of spins or orbitals brings, so the crystal may be unstable against one.", "The hull is built from a list of measured and predicted phases of these elements, in the same method. Most of those were relaxed by a learned potential and then loosely by DFT, which in a few left the potential's cell as it was.", "A label such as K1 counts that element's sites, in the structure's order.", "The formation energy is relative to bcc K, H₂ molecules, orthorhombic S₈ and O₂ molecules.", "The gap in r²SCAN is typically 20 to 30% too narrow, by our tests."], "values": {"formation_energy_eV_per_atom": -1.857, "energy_above_hull_meV_per_atom": 0, "cohesive_energy_eV_per_atom": 4.25, "band_gap_eV": 6.46, "gap_is_direct": true, "least_direct_gap_eV": 6.46, "density_g_per_cm3": 2.62, "volume_Å3_per_atom": 14.07, "magnetic_order": "none", "dimensions_of_bonding": 3, "is_polar": false, "nearest_neighbours_Å": {"H–O": 1.21, "S–O": 1.46, "K–O": 2.7}, "neighbours": {"K1": "10 O at 2.70 to 3.08 Å", "K2": "10 O at 2.80 to 3.30 Å [1 more O at 3.94 Å]", "H": "2 O at 1.21 Å (180° apart)", "S": "4 O (1 at 1.46, 2 at 1.47 and 1 at 1.55 Å)", "O1": "1 H at 1.21 Å, 1 S at 1.55 Å and 3 K (1 at 2.93, 1 at 3.05 and 1 at 3.08 Å)", "O2, O3 and O4": "1 S at 1.46 to 1.47 Å and 4 K at 2.70 to 3.30 Å"}, "shortest_distances_of_other_pairs_Å": {"K–S": 3.41, "K–K": 3.61}, "lowest_mixture_of_other_formulas": [{"formula": "K2SO4", "space_group": "Pnma", "share_of_atoms": 0.5, "formation_energy_eV_per_atom": -2.047, "structure_is_from": "the Materials Project"}, {"formula": "KHSO4", "space_group": "Pbca", "share_of_atoms": 0.5, "formation_energy_eV_per_atom": -1.667, "structure_is_from": "the Materials Project"}], "energy_above_that_mixture_meV_per_atom": 0}, "measured": ["Measured at 293 K: a = 14.701 Å, b = 5.681 Å, c = 9.778 Å and β = 103.05° (Fillaux and Cousson, The Journal of Chemical Physics, 2012; COD 1551106). That crystal had deuterium in place of hydrogen. The relaxed volume is 1.0% smaller. In the measured cell, the relaxed fractional coordinates put every atom within 0.05 Å of its measured place.", "Measured: density 2.59 g/cm³ (monoclinic).", "Measured: volume 14.21 Å³/atom (293 K, diffraction).", "Measured: volume 13.83 Å³/atom (12 K, diffraction)."], "structure": {"cell": {"a": 14.623, "b": 5.679, "c": 9.739, "beta": 103.14}, "sites": [["K", "4e", 0, 0.2488, 0.25], ["K", "8f", 0.1927, 0.2703, 0.6522], ["H", "4a", 0, 0, 0], ["S", "8f", 0.1162, 0.2246, 0.963], ["O", "8f", 0.0094, 0.1816, 0.94], ["O", "8f", 0.1288, 0.4445, 0.8915], ["O", "8f", 0.1531, 0.2389, 0.1165], ["O", "8f", 0.1548, 0.0204, 0.9026]], "relaxed_in": "r²SCAN", "before_relaxation": {"source": "a measured one, of the deuterated compound, from the Crystallography Open Database", "space_group": "C2/c", "cell": {"a": 14.701, "b": 5.681, "c": 9.778, "beta": 103.05}, "sites": [["K", "4e", 0, 0.2559, 0.25], ["K", "8f", 0.1943, 0.2673, 0.652], ["H", "4a", 0, 0, 0], ["S", "8f", 0.116, 0.2273, 0.9618], ["O", "8f", 0.0102, 0.1896, 0.9384], ["O", "8f", 0.1304, 0.4454, 0.892], ["O", "8f", 0.1522, 0.24, 0.1135], ["O", "8f", 0.1531, 0.0234, 0.9017]]}}, "notes_on_the_results": {"notes": ["Another structure of this formula, one from the Materials Project in space group C2/m, lies 1 meV per atom above the crystal, which counts as a tie, and has nearly the same volume.", "The relaxed crystal is itself among the listed phases, one from the Materials Project, and the Materials Project or the COD lists a sample in its space group.", "No moments survive from a start with parallel spins.", "The band gap is direct, at Γ."]}, "run_times": {"relaxation_and_ground_state": ["r²SCAN single point, 2 runs (28 atoms): 8 s (30 k-points, spin-polarised) and 15 s (108 k-points) on 16 vCPUs (AMD EPYC).", "r²SCAN relaxation (28 atoms, 30 k-points, 5 steps): 12 s on 16 vCPUs (AMD EPYC).", "r²SCAN single point with band energies, 2 runs (28 atoms, 30 k-points): 7 s (bands at 22 k-points) and 13 s (bands at 78 k-points) on 16 vCPUs (AMD EPYC).", "Together these used 15 vCPU-minutes."]}}